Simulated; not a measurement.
{"formula": "CaLaY", "space_group": "I4mm", "property": "plasma frequency and Fermi velocity", "method": {"name": "r²SCAN", "program": "The DFT code and BoltzTraP2 26.3.1", "known_error": "In our tests on 28 metals, its plasma frequencies missed the measured ones by 13% in the median and were mostly too high, most of all in the magnets Fe and FeSn, at 1.7 and 2.6 times the measured."}, "notes": ["BoltzTraP2 interpolated the bands from 770 irreducible k-points. The sums over the Fermi surface are at 300 K, without spin–orbit coupling, averaged over magnetic domains. The plasma frequency is Drude's, unscreened. All electrons are taken to have one mean free path λ, which isn't calculated. Correlations that make electrons heavier are left out.", "These are the figures of the magnetic order that is given, and can change much with that order.", "The remaining notes are on the crystal's structure and ground state.", "r²SCAN can give a metal moments that are too large, or that the real one lacks, and can choose the wrong order."], "caution": "Some of these results are doubtful; see the notes after them.", "values": {"plasma_frequency_eV": 1.94, "rms_fermi_velocity_1e5_m_per_s": 2.33, "resistivity_times_mean_free_path_1e-16_ohm_m2": 32.7, "lowest_plasma_frequency_eV": 1.93, "highest_plasma_frequency_eV": 1.94, "resistivity_times_mean_free_path_along_best_axis_1e-16_ohm_m2": 32.5, "resistivity_times_mean_free_path_along_worst_axis_1e-16_ohm_m2": 32.7}, "structure": {"cell": {"a": 3.748, "c": 16.333}, "sites": [["Ca", "2a", 0, 0, 0], ["La", "2a", 0, 0, 0.3211], ["Y", "2a", 0, 0, 0.6699]], "relaxed_in": "r²SCAN", "starting_structure": "a calculated one from the Alexandria database"}, "ground_state": {"method": "r²SCAN", "program": "dft", "energy_above_hull_meV_per_atom": 59, "magnetic_order": "antiferromagnetic"}, "notes_on_the_results": {"notes": ["Those differ slightly, which adds to the error of any difference between the runs, and can by itself fail a check.", "The plasma frequency is 1.93 eV in the ab plane and 1.94 along c, with a root mean square of 1.94. On their own k-mesh, these sums have 1.01 states per eV and atom at the Fermi level.", "The resistivity times λ is 32.7 × 10⁻¹⁶ Ω m² in the ab plane and 32.5 along c, with a harmonic mean of 32.7."]}, "run_times": {"this_property": ["r²SCAN single point with band energies, 6 runs (6 atoms, 450 k-points, spin-polarised): from 45 s (bands at 770 k-points) to 2.0 min (bands at 262 k-points) on 16 vCPUs, summing to 8.3 min.", "r²SCAN single point with band energies, 7 runs (6 atoms, 450 k-points, spin-polarised): from 3.9 min (bands at 320 k-points) to 6.7 min (bands at 262 k-points) on 16 vCPUs (Intel Xeon), summing to 36 min.", "r²SCAN single point with band energies (6 atoms, 450 k-points, bands at 770 k-points, spin-polarised): 4.3 min on 32 vCPUs (Intel Xeon).", "BoltzTraP2, band interpolation and Boltzmann transport, 3 runs (6 atoms, 14 bands): from 4 s (262 irreducible k-points) to 10 s (770 irreducible k-points) on 4 vCPUs (AMD EPYC), summing to 19 s.", "Together these used 14 vCPU-hours."]}}